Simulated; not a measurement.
{"formula": "PdSb4", "space_group": "P2_1/c", "property": "Mössbauer parameters", "of": {"nucleus": "121Sb"}, "method": {"name": "r²SCAN+rVV10", "program": "dft", "known_error": "In our tests its isomer shifts missed 16 measured ones by 0.5 mm/s on average, and its quadrupole couplings missed 83 measured ones of various elements, three of them Sb's, by 10% in the median."}, "notes": ["The parameters are for atoms at rest. Velocities are for the γ ray of 37.13 keV. The coupling is eQVzz, for the ground level's tabulated quadrupole moment Q of −543 mb (Stone, IAEA, INDC(NDS)-0833, 2021). A site's number counts its element's sites in the structure's order.", "The isomer shift is against InSb, from the density at the nucleus by a straight line that is fitted to the measured shifts of 16 sites. In our tests that line put InSb itself at +0.47 mm/s, and not at zero. How well it ranks similar crystals hasn't been tested.", "Spin–orbit coupling is left out, which can move the gradients at and beside Sb. In our tests it moved some heavy elements' by next to nothing, and Bi's in Bi₂Se₃ by over half."], "structure": {"cell": {"a": 5.877, "b": 5.817, "c": 7.847, "beta": 101.22}, "sites": [["Pd", "2a", 0, 0, 0], ["Sb", "4e", 0.1961, 0.1871, 0.7465], ["Sb", "4e", 0.3565, 0.6826, 0.0601]], "relaxed_in": "r²SCAN+rVV10", "starting_structure": "a calculated one from the Alexandria database"}, "values": {"sites": {"Sb1": {"isomer_shift_mm_per_s": -1.71, "quadrupole_coupling_mm_per_s": 5.81, "Vzz_1e21_V_per_m2": -13.3, "asymmetry": 0.57, "Vzz_axis": "at 16° to its shortest bond (to Pd)"}, "Sb2": {"isomer_shift_mm_per_s": -2.17, "quadrupole_coupling_mm_per_s": 3.67, "Vzz_1e21_V_per_m2": -8.37, "asymmetry": 0.6, "Vzz_axis": "at 78° to its shortest bond (to Pd)"}}, "mean_isomer_shift_mm_per_s": -1.94}, "ground_state": {"method": "r²SCAN+rVV10", "program": "dft", "energy_above_hull_meV_per_atom": 79, "magnetic_order": "none"}, "notes_on_the_results": {"notes": ["By Löwdin's projections, Sb1's valence shell holds 1.74 s and 3.22 p electrons, of which the p orbital along the axis of Vzz holds 1.20 electrons, and the two across it 1.01 each on average; Sb2's valence shell holds 1.77 s and 3.20 p electrons, of which the p orbital along the axis of Vzz holds 1.13 electrons, and the two across it 1.03 each on average. These counts move charge from anions to cations, so they compare only between sites with like neighbours, and to about 0.03 electron. In our tests an imbalance of under 0.2 electron followed the gradient poorly. In a few test crystals an s electron was worth about −19 mm/s of shift, and a p electron +1."]}, "run_times": {"this_property": ["r²SCAN+rVV10 single point with electric field gradients, 2 runs (10 atoms): 25 s (720 k-points) and 48 s (1,540 k-points) on 16 vCPUs (AMD EPYC).", "r²SCAN+rVV10 single point (10 atoms, 350 k-points): 20 s on 16 vCPUs (AMD EPYC).", "Together these used 25 vCPU-minutes."]}}